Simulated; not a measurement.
{"material": "amorphous SiO₂/largely crystalline HfO₂ with an oxide layer of 75% Y and 25% P", "family": "dipole layers between amorphous silica and largely crystalline hafnia", "design": {"dopant": "P", "codopant": "Y", "share": 75}, "added_cations_1e14_per_cm2": {"P": 1.81, "Y": 5.44}, "method": "Learned potentials made this structure. NEP89 quenched the two films, and PET-MAD relaxed them, and then, with every mass set to 25 u, melted the middle of the stack at 5000 K, held it at 3200 K for 4.5 ps, cooled it to 1400 K in 9 ps and then to 100 K, and relaxed it. r²SCAN at 500 eV (PAW, Γ point, dipole correction) then relaxed it for up to 12 steps, towards 0.12 eV/Å. Atoms tagged 0 stayed where the potentials put them, and those tagged 2 moved as one body. The undoped stacks' and crystalline oxides' values were calculated beforehand in the DFT code, with the same PAW files. A threshold shift is the vacuum step of a blank, which is the same stack with a layer of HfO₂, less this stack's. In trials with P alone, no chain of bonds joined the silica to the hafnia in 3 of 16 cells. The shift of such a cell is that of two separate faces with the oxide between them, and not of a bonded gate stack.", "check_against_measurements": "This method missed its check: for six elements, differences between mean shifts were 0.32 V off, where 0.25 was allowed and predicting no change gives 0.44. That supports a large change's direction, and not its size. The other quantities are unchecked. No measured shift was compared for P. Measured with Y alone, in other stacks: −0.14 V for 0.1 nm of its oxide, and −0.22 V for 0.7 nm (Zheng et al., IEEE Transactions on Electron Devices, 2022).", "limits": "There is no silicon channel, gate metal or fixed charge, and the layer was put at the interface by hand. The potentials have no explicit long-range electrostatics. PET-MAD's energies favour large dipoles more than r²SCAN's do, so it probably exaggerates differences between layers. The slab's free faces can set its gap. The melt's height is fixed by an assumed volume for each oxide, which the added thickness mostly repeats.", "note": "This is one small glass. Its step scatters from glass to glass by 0.6 to 1.2 V, depending on the layer, so only the mean of many is a prediction. A state's shares are as the DFT code divides it among the atoms, and another division would give other shares.", "zero_of_the_shifts": "The blank only adds HfO₂ to HfO₂, which should shift nothing, yet its vacuum step lies 0.26 ± 0.05 V from that of the stack with no layer, for an unknown cause. So the zero of these shifts is unsure by about that much, and those from the blank were mostly more negative than the measured ones.", "threshold_shift_of_all_cells_V": {"mean": -0.339, "standard_error": 0.076, "cells": 128, "mean_from_the_stack_with_no_layer": -0.074}, "r2SCAN": {"vacuum_step_hafnia_less_silica_eV": -1.49, "slab_gap_eV": 4.246, "highest_filled_state_shares": {"O": 0.96, "Si": 0.0, "Hf": 0.04, "Y": 0.0, "P": 0.0}, "lowest_empty_state_shares": {"O": 0.47, "Si": 0.0, "Hf": 0.5, "Y": 0.03, "P": 0.0}, "threshold_shift_V": -0.135, "largest_force_left_eV_per_angstrom": 0.107, "dopants": {"P": {"effective_coordination_number": 3.98, "oxygen_bond_angstrom": 1.535, "share_of_its_oxygens_on_Si": 0.12, "share_of_its_oxygens_on_Hf": 0.88}, "Y": {"effective_coordination_number": 5.35, "oxygen_bond_angstrom": 2.257, "share_of_its_oxygens_on_Si": 0.32, "share_of_its_oxygens_on_Hf": 0.71}}, "Si_O_Si_bridges": 43, "oxygens_on_one_Si": 10, "O_O_bonds": 0}, "structure_from_the_learned_potentials": {"cell_angstrom": [10.5, 10.5, 30.0], "elements": "O Si O O O O O O O O O O O Si Si Si O O Si Si O O O O Si Si O Si Si O Si O Si O O O O Si O Si Si O O O Si O O O O O Si O O O O O O O Si O Si O Si O O Si Si Si Si O O O O Hf O O O Hf O O O Hf O O Hf O O Hf Hf O O Hf O O O O Hf O O O O Hf Hf O Hf O Hf Hf O Hf O O O Hf O O Hf O O Hf O O O Hf Hf O Hf O O O O Hf Hf O O Hf O O O O O Hf O O Y P O O Y Y O O O O O Y O Y O O O O Y O O P", "tags": "1001100011101111001100100000111001101100011111010110100111100001110011001211212221112211222111111221212222212112122211212211211122122112211122211111111111111111111111", "positions_angstrom": [[9.681, 7.08, 12.815], [8.002, 7.991, 6.314], [7.133, 3.147, 7.685], [7.939, 6.465, 9.651], [0.589, 4.987, 10.138], [8.863, 3.274, 5.778], [6.727, 7.056, 5.928], [1.797, 2.548, 8.764], [7.987, 5.25, 13.955], [4.446, 5.176, 12.981], [5.522, 5.826, 10.657], [3.029, 1.208, 6.85], [9.621, 9.833, 12.409], [8.936, 8.383, 12.055], [10.015, 4.168, 11.044], [3.464, 4.827, 14.222], [7.755, 9.486, 5.653], [6.931, 1.698, 5.429], [4.718, 4.692, 11.458], [2.666, 8.039, 11.654], [6.109, 5.636, 8.06], [7.339, 0.576, 7.789], [10.457, 2.66, 10.781], [2.779, 5.827, 8.666], [5.842, 5.8, 6.474], [6.678, 1.872, 8.556], [9.803, 2.257, 8.233], [6.895, 0.259, 6.23], [4.743, 9.099, 9.756], [2.557, 3.544, 14.046], [1.222, 5.951, 15.636], [10.271, 7.116, 8.446], [10.006, 3.238, 6.915], [1.476, 9.099, 11.805], [8.369, 4.119, 10.949], [5.298, 10.439, 6.232], [7.736, 2.094, 12.636], [7.271, 2.962, 11.296], [10.113, 4.796, 7.361], [2.876, 5.554, 7.066], [8.895, 7.682, 9.104], [7.21, 1.939, 10.063], [10.232, 4.464, 12.644], [5.28, 10.086, 10.891], [9.475, 5.655, 13.573], [1.027, 1.044, 12.759], [8.03, 8.326, 7.899], [5.767, 3.455, 11.576], [1.516, 6.285, 6.481], [3.476, 8.288, 10.306], [0.525, 10.408, 11.746], [4.183, 9.732, 8.398], [7.397, 8.272, 12.412], [0.881, 2.665, 6.266], [4.234, 6.1, 6.343], [9.273, 8.452, 10.443], [2.456, 6.134, 14.502], [2.099, 6.55, 11.346], [2.184, 5.447, 10.158], [3.01, 3.944, 6.873], [10.464, 6.344, 7.022], [6.355, 4.455, 5.658], [4.367, 0.51, 7.436], [10.407, 5.344, 14.905], [0.512, 0.409, 10.121], [6.337, 6.475, 9.425], [2.219, 2.569, 7.184], [7.271, 3.165, 6.073], [0.414, 1.893, 9.43], [5.84, 7.992, 9.316], [9.401, 7.14, 6.016], [5.075, 1.674, 8.338], [5.385, 9.28, 17.344], [9.184, 10.2, 24.144], [8.947, 1.661, 14.751], [0.704, 2.014, 16.306], [5.684, 8.736, 22.75], [6.959, 9.838, 18.771], [2.184, 0.959, 22.564], [2.185, 3.485, 22.752], [7.435, 0.993, 24.519], [7.964, 6.867, 18.688], [1.838, 4.979, 16.737], [8.659, 8.652, 18.071], [7.434, 7.618, 23.04], [3.933, 6.244, 24.511], [8.043, 10.382, 20.299], [5.54, 0.323, 16.121], [2.185, 10.202, 24.145], [3.936, 9.052, 24.571], [9.182, 0.954, 22.561], [4.232, 7.976, 18.775], [5.324, 0.324, 19.472], [2.938, 3.448, 18.517], [2.617, 1.285, 19.618], [7.334, 5.684, 17.32], [4.685, 2.119, 19.101], [3.935, 0.994, 24.515], [2.185, 8.734, 22.753], [7.525, 5.284, 19.947], [5.685, 6.21, 22.558], [2.054, 3.259, 20.32], [3.934, 2.369, 23.044], [9.184, 3.48, 22.755], [5.685, 4.953, 24.14], [7.431, 3.804, 24.57], [3.933, 7.62, 23.042], [2.055, 0.904, 17.437], [7.433, 9.052, 24.567], [3.738, 5.041, 17.453], [1.835, 9.906, 16.262], [0.436, 3.801, 24.57], [8.956, 2.302, 18.933], [5.685, 10.203, 24.144], [9.186, 8.731, 22.752], [0.432, 6.242, 24.52], [9.751, 0.768, 20.225], [6.393, 2.878, 20.054], [9.188, 6.203, 22.559], [2.517, 9.946, 20.669], [2.179, 6.208, 22.561], [3.935, 3.803, 24.57], [0.601, 9.848, 20.579], [9.259, 1.656, 16.982], [0.434, 7.614, 23.045], [0.426, 2.301, 20.956], [7.507, 3.75, 18.608], [3.763, 8.323, 20.796], [0.435, 9.051, 24.571], [7.434, 6.245, 24.511], [4.07, 1.32, 17.103], [2.184, 4.952, 24.143], [7.433, 2.366, 23.045], [7.424, 0.591, 17.122], [3.966, 3.093, 20.933], [0.435, 2.366, 23.044], [5.684, 3.486, 22.749], [3.772, 7.09, 16.971], [6.336, 7.927, 19.348], [8.31, 3.374, 16.736], [5.687, 0.96, 22.563], [9.185, 4.951, 24.144], [0.432, 0.991, 24.515], [6.476, 2.345, 14.86], [3.011, 8.352, 15.216], [7.555, 1.547, 14.092], [7.008, 0.128, 14.145], [5.562, 3.636, 17.801], [6.778, 4.498, 15.532], [0.671, 2.596, 14.085], [4.569, 9.848, 14.761], [1.839, 7.026, 18.935], [3.297, 4.364, 10.733], [0.941, 7.474, 16.048], [1.045, 4.96, 20.174], [0.504, 8.613, 17.866], [0.397, 7.302, 20.948], [5.622, 9.305, 12.817], [3.615, 8.165, 12.966], [2.656, 9.467, 18.673], [9.998, 6.419, 18.821], [0.044, 0.396, 18.227], [5.517, 4.865, 20.767], [4.495, 4.766, 15.513], [4.397, 5.907, 19.213], [0.734, 6.404, 19.793]]}, "structure_after_r2SCAN": {"cell_angstrom": [10.5, 10.5, 30.0], "elements": "O Si O O O O O O O O O O O Si Si Si O O Si Si O O O O Si Si O Si Si O Si O Si O O O O Si O Si Si O O O Si O O O O O Si O O O O O O O Si O Si O Si O O Si Si Si Si O O O O Hf O O O Hf O O O Hf O O Hf O O Hf Hf O O Hf O O O O Hf O O O O Hf Hf O Hf O Hf Hf O Hf O O O Hf O O Hf O O Hf O O O Hf Hf O Hf O O O O Hf Hf O O Hf O O O O O Hf O O Y P O O Y Y O O O O O Y O Y O O O O Y O O P", "tags": "1001100011101111001100100000111001101100011111010110100111100001110011001211212221112211222111111221212222212112122211212211211122122112211122211111111111111111111111", "positions_angstrom": [[9.738, 7.23, 12.622], [8.002, 7.991, 6.314], [7.133, 3.147, 7.685], [7.954, 6.481, 9.668], [0.632, 5.069, 10.14], [8.863, 3.274, 5.778], [6.727, 7.056, 5.928], [1.797, 2.548, 8.764], [7.993, 5.484, 13.764], [4.49, 5.4, 12.903], [5.518, 5.888, 10.598], [3.029, 1.208, 6.85], [9.725, 9.965, 12.363], [8.973, 8.561, 11.986], [10.034, 4.251, 11.002], [3.441, 5.225, 14.124], [7.755, 9.486, 5.653], [6.931, 1.698, 5.429], [4.738, 4.78, 11.436], [2.781, 8.113, 11.64], [6.109, 5.636, 8.06], [7.339, 0.576, 7.789], [10.486, 2.734, 10.78], [2.779, 5.827, 8.666], [5.842, 5.8, 6.474], [6.678, 1.872, 8.556], [9.803, 2.257, 8.233], [6.895, 0.259, 6.23], [4.807, 9.128, 9.729], [2.58, 3.904, 14.008], [1.191, 6.486, 15.45], [10.271, 7.116, 8.446], [10.006, 3.238, 6.915], [1.572, 9.157, 11.819], [8.404, 4.211, 10.832], [5.298, 10.439, 6.232], [7.858, 2.275, 12.55], [7.3, 3.086, 11.228], [10.113, 4.796, 7.361], [2.876, 5.554, 7.066], [8.895, 7.682, 9.104], [7.2, 1.995, 10.059], [10.233, 4.589, 12.6], [5.356, 10.163, 10.807], [9.495, 5.862, 13.448], [1.211, 1.12, 12.73], [8.03, 8.326, 7.899], [5.8, 3.554, 11.576], [1.516, 6.285, 6.481], [3.548, 8.304, 10.267], [0.651, 10.492, 11.74], [4.183, 9.732, 8.398], [7.462, 8.521, 12.455], [0.881, 2.665, 6.266], [4.234, 6.1, 6.343], [9.218, 8.593, 10.365], [2.431, 6.541, 14.315], [2.194, 6.615, 11.369], [2.226, 5.504, 10.176], [3.01, 3.944, 6.873], [10.464, 6.344, 7.022], [6.355, 4.455, 5.658], [4.367, 0.51, 7.436], [10.406, 5.751, 14.8], [0.58, 0.465, 10.128], [6.359, 6.514, 9.392], [2.219, 2.569, 7.184], [7.271, 3.165, 6.073], [0.42, 1.93, 9.432], [5.902, 8.038, 9.271], [9.401, 7.14, 6.016], [5.075, 1.674, 8.338], [5.478, 9.926, 17.256], [9.414, 11.128, 23.913], [9.06, 2.038, 14.671], [0.798, 2.572, 16.154], [5.914, 9.665, 22.52], [7.082, 10.527, 18.658], [2.414, 1.888, 22.333], [2.415, 4.413, 22.521], [7.665, 1.922, 24.289], [8.104, 7.57, 18.398], [1.833, 5.677, 16.662], [8.766, 9.357, 17.787], [7.663, 8.546, 22.809], [4.163, 7.173, 24.281], [8.252, 11.052, 20.122], [5.599, 0.892, 15.958], [2.415, 11.13, 23.914], [4.165, 9.98, 24.341], [9.412, 1.882, 22.33], [4.313, 8.692, 18.57], [5.488, 1.1, 19.311], [3.112, 4.191, 18.318], [2.81, 2.068, 19.425], [7.528, 6.327, 17.053], [4.864, 2.894, 18.895], [4.165, 1.922, 24.284], [2.415, 9.663, 22.522], [7.745, 6.032, 19.714], [5.915, 7.139, 22.328], [2.251, 4.062, 20.114], [4.164, 3.298, 22.814], [9.414, 4.408, 22.525], [5.914, 5.882, 23.91], [7.661, 4.732, 24.339], [4.163, 8.549, 22.811], [2.187, 1.514, 17.309], [7.663, 9.98, 24.336], [3.752, 5.802, 17.258], [1.897, 10.503, 16.116], [0.666, 4.729, 24.339], [9.132, 3.015, 18.777], [5.915, 11.131, 23.913], [9.416, 9.659, 22.521], [0.662, 7.17, 24.289], [9.917, 1.539, 20.12], [6.574, 3.673, 19.874], [9.418, 7.132, 22.328], [2.718, 10.767, 20.49], [2.409, 7.137, 22.331], [4.165, 4.732, 24.339], [0.814, 10.749, 20.603], [9.367, 2.246, 16.871], [0.664, 8.543, 22.815], [0.614, 3.151, 20.732], [7.706, 4.457, 18.417], [3.977, 9.122, 20.588], [0.665, 9.979, 24.341], [7.664, 7.173, 24.281], [4.18, 1.973, 16.915], [2.414, 5.881, 23.912], [7.663, 3.295, 22.815], [7.49, 1.248, 17.018], [4.175, 3.919, 20.707], [0.665, 3.294, 22.813], [5.914, 4.414, 22.519], [3.834, 7.818, 16.717], [6.504, 8.585, 19.174], [8.398, 3.933, 16.535], [5.917, 1.888, 22.332], [9.414, 5.88, 23.913], [0.662, 1.92, 24.285], [6.578, 2.751, 14.717], [2.959, 8.918, 14.974], [7.664, 1.885, 14.04], [7.112, 0.472, 14.175], [5.762, 4.313, 17.577], [6.773, 4.953, 15.415], [0.791, 2.798, 13.92], [4.583, 10.381, 14.634], [2.024, 7.759, 18.65], [3.311, 4.395, 10.752], [0.913, 8.045, 15.745], [1.256, 5.789, 20.012], [0.558, 9.278, 17.568], [0.669, 8.192, 20.688], [5.719, 9.627, 12.798], [3.793, 8.386, 12.887], [2.744, 10.218, 18.521], [10.165, 7.212, 18.652], [0.176, 1.038, 18.134], [5.737, 5.727, 20.537], [4.475, 5.288, 15.407], [4.529, 6.643, 18.982], [0.931, 7.213, 19.582]]}, "run_times": ["melt and quench of 2 cells with the learned potential PET-MAD, 64 runs (166 atoms): 2,109 to 5,119 s each on 4 vCPUs (AMD EPYC, Intel Xeon).", "r²SCAN relaxation, 128 runs (166 atoms): 110 to 1,414 s each on 16 vCPUs (AMD EPYC, Intel Xeon).", "HSE06 single point, 4 runs (166 atoms): 738 to 1,141 s each on 16 vCPUs (Intel Xeon)."]}